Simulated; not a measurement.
{"formula": "MgAu5Sb", "space_group": "P4/mmm", "property": "band gap", "method": {"name": "HSE06, without phonons or spin–orbit coupling, but for the values that name the coupling", "program": "dft", "known_error": "In our tests HSE06 closed several narrow gaps, of up to 0.3 eV, and an optical one of 0.75 eV. A zero can also be false where the real crystal has a lower symmetry."}, "structure": {"cell": {"a": 4.085, "c": 8.237}, "sites": [["Mg", "1a", 0, 0, 0], ["Au", "1c", 0.5, 0.5, 0], ["Au", "4i", 0, 0.5, 0.2498], ["Sb", "1d", 0.5, 0.5, 0.5]], "relaxed_in": "r²SCAN", "starting_structure": "a calculated one from the Alexandria database"}, "values": {"band_gap_eV": 0.0, "band_gap_with_spin_orbit_eV": 0.0}, "ground_state": {"method": "r²SCAN", "program": "dft", "energy_above_hull_meV_per_atom": 69, "band_gap_eV": 0.0, "band_gap_with_spin_orbit_eV": 0.0, "magnetic_order": "none"}, "notes_on_the_results": {"notes": ["When HSE06 is made self-consistent with spin–orbit coupling, there is still no gap."]}, "run_times": {"this_property": ["HSE06 single point with band energies (7 atoms, 128 k-points, bands at 8 k-points): 22 s on 16 vCPUs (AMD EPYC).", "r²SCAN+SOC single point with band energies (7 atoms, 192 k-points, with a search for the band edges over many further k-points): 9 s on 16 vCPUs (AMD EPYC).", "HSE06+SOC single point with band energies (7 atoms, 128 k-points, bands at 3 k-points): 81 s on 32 vCPUs (AMD EPYC).", "Together these used 51 vCPU-minutes."]}}